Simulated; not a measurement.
{"formula": "Ba2V5O8(PO4)4", "space_group": "Cm", "property": "refractive index and optical absorption", "method": {"name": "r²SCAN+U by independent particles, moved to HSE06's gap, without excitons, local fields, phonons or spin–orbit coupling", "program": "dft", "known_error": "We have no test on magnets, and in our tests on 54 other crystals with direct gaps over 1.2 eV, it missed the refractive index measured below the gap by 3% on average."}, "notes": ["HSE06 can hold up moments and open a false gap in a compound that is really a metal, as many with one d electron or a mixed valence are.", "The onsets share the error of HSE06's gap. In our tests on seven magnetic oxides of Ti or V, HSE06's gap was 0.9 to 2.2 eV wider than the measured one.", "The remaining notes are on the crystal's structure and ground state.", "r²SCAN+U can choose the wrong magnetic order, or give one to a crystal that really has none.", "A U can give moments to a compound with one d electron that really has none, as it does the metal SrVO₃, and VO₂, whose ions really pair."], "caution": "Some of these results are doubtful; see the notes after them.", "values": {"refractive_index_at_long_wavelengths": 1.93, "electronic_permittivity": 3.71, "refractive_index_at_589_nm": 1.95, "refractive_index_at_589_nm_by_polarisation": {"nearly perpendicular to the bc plane": 1.74, "along b": 1.92, "at 8° from c": 2.18}, "birefringence_at_long_wavelengths": 0.209, "birefringence_at_589_nm": 0.439, "abbe_number": null, "onset_of_direct_absorption_at_1_per_μm_eV": 1.71, "onset_above_band_gap_eV": 0.17, "onset_of_direct_absorption_at_10_per_μm_eV": 1.71, "direct_absorption_at_589_nm_per_μm": 0, "efficiency_of_an_ideal_solar_cell_0.5_μm_thick_by_direct_absorption_percent": 11.1}, "structure": {"cell": {"a": 12.336, "b": 23.038, "c": 7.667, "beta": 113.87}, "sites": [["Ba", "2a", -0.0013, 0, 0.0001], ["Ba", "2a", 0.1482, 0, 0.5806], ["Ba", "4b", 0.0461, 0.2517, 0.5362], ["V", "2a", 0.3501, 0, 0.2072], ["V", "2a", 0.6929, 0, 0.8264], ["V", "4b", 0.226, 0.1884, 0.2724], ["V", "4b", 0.2415, 0.3616, 0.3308], ["V", "4b", 0.3383, 0.1444, 0.7345], ["V", "4b", 0.3559, 0.3177, 0.7991], ["P", "4b", 0.1116, 0.1325, 0.854], ["P", "4b", 0.1183, 0.37, 0.8495], ["P", "4b", 0.4533, 0.128, 0.219], ["P", "4b", 0.472, 0.3683, 0.2219], ["O", "2a", 0.2401, 0, 0.2743], ["O", "2a", 0.2939, 0, 0.9782], ["O", "2a", 0.779, 0, 0.714], ["O", "2a", 0.7828, 0, 0.0473], ["O", "4b", 0.0007, 0.3373, 0.7607], ["O", "4b", 0.0094, 0.1785, 0.8023], ["O", "4b", 0.0212, 0.0732, 0.2969], ["O", "4b", 0.0672, 0.1798, 0.2688], ["O", "4b", 0.0655, 0.0731, 0.7813], ["O", "4b", 0.0829, 0.3507, 0.321], ["O", "4b", 0.1032, 0.4324, 0.7716], ["O", "4b", 0.1702, 0.3724, 0.0657], ["O", "4b", 0.1775, 0.1313, 0.0736], ["O", "4b", 0.1871, 0.1597, 0.757], ["O", "4b", 0.1987, 0.3351, 0.7782], ["O", "4b", 0.2104, 0.253, 0.1927], ["O", "4b", 0.2682, 0.4249, 0.4051], ["O", "4b", 0.2833, 0.194, 0.5181], ["O", "4b", 0.2941, 0.3165, 0.5463], ["O", "4b", 0.3164, 0.0819, 0.6386], ["O", "4b", 0.3619, 0.2528, 0.8708], ["O", "4b", 0.3859, 0.1719, 0.2903], ["O", "4b", 0.3878, 0.3425, 0.307], ["O", "4b", 0.4061, 0.373, -0.0004], ["O", "4b", 0.411, 0.1276, 0.0058], ["O", "4b", 0.442, 0.0664, 0.2912]], "relaxed_in": "r²SCAN+U (U = 1 eV on V)", "starting_structure": "a calculated one from the Materials Project"}, "ground_state": {"method": "r²SCAN+U", "program": "dft", "energy_above_hull_meV_per_atom": 12, "magnetic_order": "ferromagnetic", "kind_of_order_is_decided_in_this_method": false}, "notes_on_the_results": {"notes": ["Every transition is moved up by 1.12 eV, which makes the least direct gap 1.71 eV, as in HSE06. The band gap in HSE06 is 1.54 eV, and without phonons nothing is absorbed between the two.", "The transition across r²SCAN+U's least direct gap, at Γ, is weak: its Kane energy 2|p|²/m is 0.01 eV, as a mean over polarisations. Several states lie at each end, and the Kane energy is summed over those at one end. No transition at that point up to 3.0 eV higher has a mean Kane energy of 1 eV. But absorption is strong just above that gap, so the transition across the least direct gap doesn't describe the edge.", "Some polarisation reaches 1 per μm at 1.71 eV, but from 1.86 to 2.29 eV none does, and only at 2.44 eV do they all. The first polarisation lies at 49° from c and the last at 5° from a, 61° apart. In between, the strongest absorption falls back to 0.00 per μm, at 2.00 eV.", "Up to 9 eV, the mean ε₂, smoothed by 0.1 eV, has peaks of 1.5 at 2.5 eV and 3.0 at 7.4 eV.", "The mean index doesn't rise from 656 nm to 486, where it is 1.72 and 1.69, so it has no Abbe number.", "Sunlight (AM1.5G) offers 27.8 mA/cm² above the band gap of 1.54 eV, of which a film 500 nm thick on a mirror, with no reflection at its front, absorbs 9.9 by direct transitions. With only the radiative loss of a perfect absorber with that gap, a film's efficiency would be 11.1%. That is as uncertain as the absorption near the edge.", "The shift exceeds the gap that it corrects, so the strength of the absorption near the edge is uncertain. Where that absorption is strong, the index is uncertain too, even at long wavelengths. In a magnet one shift for all transitions is crude, and those within an ion's own shell, which colour many such crystals, are missing.", "A weaker band lies below the main absorption, and the onset at 1 per μm may be either's.", "The remaining notes are on the crystal's structure and ground state.", "The magnetic order is undecided, since the lowest states are too close to rank with confidence."]}, "run_times": {"this_property": ["HSE06 single point with band energies (70 atoms, 6 k-points, bands at 4 k-points, spin-polarised): 3.4 min on 32 vCPUs (Intel Xeon).", "r²SCAN+U single point with independent-particle optics (70 atoms, 45 k-points, 531 bands, k·p interpolation between the k-points, spin-polarised): 6.1 min on 16 vCPUs (AMD EPYC).", "r²SCAN+U single point with independent-particle optics (70 atoms, 45 k-points, 1 k-point for the optics, 159 empty bands, spin-polarised): 8.4 min on 16 vCPUs (AMD EPYC).", "Together these used 5.7 vCPU-hours."]}}